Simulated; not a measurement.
{"film": "amorphous SnO₂", "defect": "one added H", "series": "Added H atoms in amorphous SnO₂, from site to site", "method": "Plane-wave PAW DFT in our DFT code, at the one k-point (¼, ¼, ¼) and at the film's own fixed lattice. r²SCAN found the structures, with the middle of a smooth cutoff at 330 eV in the searches and then at 540 eV. HSE06, DD-PBE0 and HISS are single points at those structures, at 510 eV. DD-PBE0 has 1/ε∞ = 0.259 of exact exchange, by the film's calculated ε∞, and HISS is a double range-separated hybrid. An even number of electrons was relaxed without spin, and then tested for a lower magnetic state in r²SCAN, but in the hybrids only at saddles with a narrow gap. \"HSE06, relaxed\" is no single point, but has each structure converged again in HSE06. At each charge DFT relaxed starting structures about the site, and for a full shell that stayed there a learned potential proposed more. The lowest form at the site was taken, which needn't be the lowest in the cell. Where hops were searched, it then settled, step by step, into any lower minimum that it reaches with its electrons kept, either over less than 0.2 eV or, if that minimum is no hop away, by a way no higher than its lowest hop. Values are for the settled form unless they say otherwise. H was searched throughout one sphere, of radius 3.5 Å about an O, so its forms lie at different places. At +1 it's a hydroxyl. At −1 it was searched as H⁻ on metal, and separately as a hydroxyl beside two electrons that metals trap within 4.2 Å of the H, and a level takes the lower of those in each method unless it says otherwise. That second search mostly began by drawing two metals together as the O between them made way, or by making room for a lone pair on any Sn, Sb or Ge. It had no learned potential, hops or settling, so how fast its form arises is unknown, and charge 0 wasn't started from it. A formation energy has the Fermi level at the conduction edge, counts O from ½O₂ and H from ½H₂ at rest, and has Kumagai and Oba's correction for a charge's images. A level (q/q′) is the Fermi level at which those charges tie. Levels are counted from the same method's conduction edge in the perfect cell, with its atoms at rest, so a negative one is in the gap and a positive one in the band. That edge is at Γ, from a 2×2×2 mesh. Electrons that spread over more than a quarter of the atoms are the band's, and give no value. Atoms' shares and charges, lengths and harmonic wavenumbers are r²SCAN's. A free energy adds the ideal gas and three modes for each atom that comes or goes, and no other change in the film's vibrations or edges. To see whether the glass itself had relaxed, each full shell's form was undone, with any missing O put back in the best of up to 25 holes. A form one hop away wasn't, and may include such a gain. It's the end of one of the lowest few hops, and others may end lower. A metal counts as bonded to O and to H within 2.6 and 2.35 Å for Sn. A bond to O is broken or made if it passes that by 0.15 Å on both sides. Coordinates are in Å from the O, the vacant site, the H or the middle of two H.", "film's_making": "The film is modelled by 6 cubic and periodic cells of 156 atoms, with no surface and no hydrogen of their own. They're fully oxidised (Sn at +4), so no cation dopes them, and they have no carriers. A learned potential cooled each from a melt, at 30 K/ps from 1,900 to 700 K, at no pressure. r²SCAN relaxed the cells to zero pressure, though a cube keeps a shear stress, mostly of 1 to 2 GPa, and aged them: it put a vacancy (neutral, and +2) or a proton at each O, or a hydride beside each metal atom, relaxed, undid that and relaxed again, and kept forms that were over 0.04 eV lower with no O–O or metal–metal bond. A wider search can still find lower ones. A sputtered or ALD film isn't made so, and its structure may differ.", "known_errors": "A random sample of defects was repeated, across some tens of amorphous oxides of In or Sn with various other cations. At the same structures, 34 r²SCAN levels differed in VASP by 0.03 eV, and 70 formation energies by 0.05 (root mean squares; 2 and 4% of the gap). From each method's conduction edge, 136 levels lay on average 0.53 eV higher in r²SCAN than in the RPA with G₀W₀'s edge, and 0.38 higher in HSE06 (20 and 14% of G₀W₀'s gap). DD-PBE0's and HISS's differed from the RPA's by 2 and 4% of it (root mean squares), though their gaps are 19 and 23% wider. None of those was a one-electron level, or that of a hydroxyl's own search. At 16 sites in ten oxides with other cations than In, Ga and Zn, about 50% more starts were added to r²SCAN's search for a hydroxyl at −1. Fourteen kept their energy within 0.05 eV. One came out 0.09 eV higher, and one 0.74 lower, which lowers its level by about a third of r²SCAN's gap. The following tests are of the same methods in amorphous In–Ga–Zn oxides. At 34 sites r²SCAN's search was repeated with twice the effort and another seed. Of their 60 forms, 49 kept their energy within 0.05 eV. Seven came out lower, by up to 0.4 eV (about 30% of r²SCAN's gap), and four higher, by up to 0.75. Forms in five compositions were relaxed again in cells eight times as large, in r²SCAN at the lower cutoff and with no new search. Some bare vacancies then gave their electrons to the band, and fell by 0.4 to 1.5 eV (30% of r²SCAN's gap or more), so the small cell can hold forms that a film wouldn't. They were all three neutral ones whose filled level lay within 0.3 eV of the conduction edge, three of 13 from there to 0.7, and seven of nine at +1 within 0.6, but none of 13 deeper forms. With electrons kept at the defect, 39 levels moved by 0.05 eV (root mean square; 4% of that gap), and 81 formation energies by 0.06, but 20 others, in which more than five atoms move over 0.5 Å, by 0.18 (15%). Those tests were made before the hydroxyl was searched at −1. With about twice the starts its energy stayed within 0.05 eV at 17 of 24 sites, fell at six, by up to 0.3 eV (about 25% of r²SCAN's gap), and rose at one, by 0.4. A site then also starts from the whole cell's other minima, which lowered about one in eight, by a median of 0.3 eV and up to 1.2. Others may be missed by as much. In cells eight times as large, 20 forms with two electrons trapped beside one H were relaxed again too. Five of the nine whose filled level lay over r²SCAN's conduction edge or within 0.3 eV of it gave them to the band, but none of 11 deeper ones. With their electrons kept, their levels moved by 0.05 eV (root mean square; 3% of r²SCAN's gap). With the hydroxyl, 13 r²SCAN levels differed in VASP by 0.02 eV (2% of the gap), and 11 lay on average 0.57 eV over the RPA's, HSE06's 0.36 over, DD-PBE0's 0.04 under and HISS's 0.06 over (19, 12, 1 and 2% of G₀W₀'s gap). The correction for images puts its whole charge at the H, which by a model of two point charges lowers its level by about 0.02 eV.", "lab_check": "Nothing that this method gives for defects in this film has been checked against measurements. Against six measured amorphous oxides with Sn or Mg, HSE06's gaps were on average 31% too narrow, and HISS's and DD-PBE0's 12 and 15% off (root mean squares). What follows is of the same method in oxides of In, Ga and Zn alone. We found no measured thermodynamic level or formation energy of this defect in an amorphous film, so those and their trends with composition are unchecked. r²SCAN and HSE06 make H a shallow donor in crystalline ZnO, In₂O₃ and β-Ga₂O₃, as H or muonium is observed to be, while DD-PBE0 and HISS put its (+1/−1) level 0.3 eV under β-Ga₂O₃'s conduction edge. In dense amorphous InGaZnO₄ each method makes the lowest H⁺ stabler than the lowest H⁻ up to the conduction edge, in all eight cells, and in HSE06 no neutral atom was stable at any of 58 sites, as measured carriers and muons imply. A hydroxyl beside two trapped electrons, which was searched after that check, is stabler than the cell's lowest H⁺ at the edge in one of them in DD-PBE0 and HISS, and in none in r²SCAN or HSE06. With no bar set, H⁻'s filled level there (at the 50 or so sites where it stood out from the valence band) was on average 27% shallower in HSE06 than a measured state that grows with H but may be OH's, and 3 to 6% deeper in HISS and DD-PBE0. Five of hydrogen's harmonic wavenumbers in crystalline ZnO and In₂O₃ were 5.3% from measured ones in r²SCAN (root mean square, with the stretches' anharmonicity taken out), which just misses our bar of 5%. HSE06's gap of amorphous InGaZnO₄ is 21% under measured ones, and DD-PBE0's and HISS's are 8 to 9% over.", "cell": {"atoms": "Sn52 O104", "side_Å": 12.75, "film's_density_g/cm³": 6.41}, "site": "cell 6, site 104, an O that was chosen at random, apart from its cell's others", "cell's_gap_eV": {"r²SCAN": 1.06, "HSE06": 2.06, "DD-PBE0": 2.85, "HISS": 2.99, "HSE06, relaxed": 2.14}, "calculated_static_permittivity_in_the_correction": 13.4, "charges": [{"charge": "+1", "starting_structures": "57, of which 18 went to another place or bonding", "hydrogen_is": "a hydroxyl", "hydrogen": [{"nearest_O_Å": 0.986, "next_O_Å": 1.85, "between_those_O_Å": 2.73, "nearest_O's_metals": "Sn at 2.04 Å (6 O), Sn at 2.11 Å (6 O)", "Bader_charge_e": 0.67}], "from_the_chosen_site_Å": 3.39, "film's_change": {"furthest_move": "Sn by 1.54 Å", "move_over_0.5_Å": "2 Sn and 5 O", "bonds_broken": "6 Sn–O", "bonds_made": "2 Sn–O"}, "atoms_within_3.5_Å_xyz": "H 0.00 0.00 0.00; O 0.94 0.26 0.13; O -1.21 -0.97 -1.01; O -1.24 0.02 1.82; Sn 2.28 0.76 -1.32; O -1.39 2.36 -0.44; O 0.25 -2.60 0.95; Sn 1.92 0.76 1.93; Sn -0.36 -1.06 -2.77; O 0.98 0.41 -2.85; O 0.60 2.36 1.90; Sn -1.22 -1.92 2.09; Sn 0.26 3.25 0.13; O 1.08 -2.31 -2.17; O 1.55 2.72 -1.39", "H's_wavenumbers_cm⁻¹": [3345, 992, 594], "formation_energy_eV": {"r²SCAN": -1.94, "HSE06": -1.95, "DD-PBE0": -1.63, "HISS": -1.86, "HSE06, relaxed": -1.93}, "of_which_the_images'_correction_in_r²SCAN_eV": 0.02}, {"charge": "0", "searched_without": "any start from the hydroxyl beside trapped electrons, which with one electron may be a form too, and the lowest", "starting_structures": "2, of which 1 trapped their charge elsewhere in the film and 1 gave electrons to the conduction band", "no_form": "r²SCAN found none here, and the hybrids weren't tried."}, {"charge": "−1", "searched_as": "H⁻ on metal", "starting_structures": "45, of which 2 went to another place or bonding and 16 gave electrons to the conduction band", "hydrogen_is": "H on metal", "hydrogen": [{"nearest_O_Å": 2.612, "its_metals": "Sn at 1.83 Å (5 O), Sn at 2.06 Å (5 O)", "Bader_charge_e": -0.44}], "from_the_chosen_site_Å": 2.52, "film's_change": {"furthest_move": "Sn by 0.49 Å"}, "atoms_within_3.5_Å_xyz": "H 0.00 0.00 0.00; Sn -0.33 1.14 1.40; Sn 1.56 -0.54 -1.24; O 2.24 -1.26 0.49; O -1.26 2.38 0.09; O 1.16 0.27 2.43; O 2.45 1.19 -0.19; O -2.43 0.43 1.20; O 0.49 0.15 -2.70; O 0.86 -2.55 -1.29; O -2.48 0.57 -1.91; O -1.18 -1.17 2.77; O 0.83 2.85 1.61; O -0.41 -3.30 0.83; O -2.62 -2.24 0.19; Sn 3.13 0.25 1.53", "H's_wavenumbers_cm⁻¹": [1462, 908, 725], "highest_filled_Kohn–Sham_level_with_over_8%_on_H,_where_near_or_over_the_valence_edge_eV": {"HSE06": -2.26, "DD-PBE0": -3.04}, "formation_energy_eV": {"r²SCAN": 0.65, "HSE06": 0.59, "DD-PBE0": 0.23, "HISS": 0.07, "HSE06, relaxed": 0.52}, "of_which_the_images'_correction_in_r²SCAN_eV": 0.11, "to_add_for_a_free_energy_eV": {"for its H, against 0.05 bar of H₂": {"100 °C": 0.31, "250 °C": 0.43}}}, {"charge": "−1", "searched_as": "a hydroxyl beside two trapped electrons", "starting_structures": "119, of which 14 trapped their charge elsewhere in the film, 63 gave electrons to the conduction band and 22 went to another place or bonding", "hydrogen_is": "a hydroxyl", "hydrogen": [{"nearest_O_Å": 0.971, "next_O_Å": 2.11, "between_those_O_Å": 3.0, "nearest_O's_metals": "Sn at 2.12 Å (6 O), Sn at 2.13 Å (6 O)", "Bader_charge_e": 0.58}], "trapped_electrons": {"of_the_highest_filled_level": "Sn with 5 O has 22% (and gains 0.75 e), Sn with 5 O has 8% (and gains 0.36 e)", "closest_of_those_metals": "Sn–Sn at 3.05 Å, against 3.53 in the perfect film"}, "from_the_chosen_site_Å": 2.61, "film's_change": {"furthest_move": "O by 3.01 Å", "move_over_0.5_Å": "1 O", "bonds_broken": "3 Sn–O", "bonds_made": "2 Sn–O"}, "atoms_within_3.5_Å_xyz": "H 0.00 0.00 0.00; O 0.17 0.79 -0.54; O -0.03 -2.09 0.28; O -0.80 -0.12 2.24; Sn 0.02 2.31 0.94; O -2.30 -1.18 -0.34; Sn 1.88 0.53 -1.77; O 1.30 -1.50 -1.82; O -2.01 1.66 0.79; O 2.72 -0.20 -0.08; O 1.52 1.33 1.87; Sn -0.89 -2.03 -1.67; Sn 2.01 -2.13 0.35; Sn -1.67 -2.00 1.50; O 2.19 -1.31 2.21; Sn 1.02 -0.04 3.25", "H's_wavenumbers_cm⁻¹": [3626, 1027, 660], "trapped_electrons'_Kohn–Sham_level_eV": {"r²SCAN": -0.13, "HSE06": -0.65, "DD-PBE0": -1.37, "HISS": -1.15, "HSE06, relaxed": -0.83}, "formation_energy_eV": {"r²SCAN": -0.13, "HSE06": -0.13, "DD-PBE0": -0.46, "HISS": -0.3, "HSE06, relaxed": -0.21}, "of_which_the_images'_correction_in_r²SCAN_eV": 0.12, "to_add_for_a_free_energy_eV": {"for its H, against 0.05 bar of H₂": {"100 °C": 0.45}}, "relaxed_at_+1,_in_r²SCAN_at_the_lower_cutoff": {"over_the_form_given_at_+1_eV": 0.37, "film's_furthest_atom_from_its_first_place_Å": 3.03}}], "level_(+1/−1)_from_the_conduction_edge_eV": {"r²SCAN": 0.9, "HSE06": 0.91, "DD-PBE0": 0.58, "HISS": 0.78, "HSE06, relaxed": 0.86}, "that_level_with_each_form_at_−1_eV": {"searched as H⁻ on metal": {"r²SCAN": 1.29, "HSE06": 1.27, "DD-PBE0": 0.93, "HISS": 0.96, "HSE06, relaxed": 1.22}, "searched as a hydroxyl beside two trapped electrons": {"r²SCAN": 0.9, "HSE06": 0.91, "DD-PBE0": 0.58, "HISS": 0.78, "HSE06, relaxed": 0.86}}, "stable_charge_at_the_conduction_edge,_before_any_hop": {"r²SCAN": "+1", "HSE06": "+1", "DD-PBE0": "+1", "HISS": "+1", "HSE06, relaxed": "+1"}, "those_methods_agree_on_it": true, "repeats": [{"method": "Exact exchange with RPA correlation in our DFT code, on r²SCAN's orbitals, with a screening cutoff of 200 eV and at the same k-point and structures. The program warns of so coarse a mesh, but in one InGaZnO₄ cell a 2×2×2 one moved a level and two barriers by under 0.01 eV (about 1% of a barrier). The gap and the edge are G₀W₀'s, on r²SCAN, with a 2×2×2 mesh and a screening cutoff of 100 eV, and the images' correction is r²SCAN's.", "cell's_gap_eV": 2.3, "level_(+1/−1)_with_the_first_form_at_−1,_from_the_conduction_edge_eV": 0.8}], "notes": ["At charge +1, the film doesn't go back once the defect is undone, but in r²SCAN stays 0.16 eV over where it began.", "In the second form at −1, in r²SCAN, the highest filled level lies over the conduction edge or within 0.3 eV of it, so in a larger cell the band may take its electrons.", "In the second form at −1, the film doesn't go back once the defect is undone, but in r²SCAN stays 0.16 eV over where it began."], "note_on_the_runs": "A run of rough relaxations has up to four, with the time of all and the steps of the longest.", "run_times": ["rough r²SCAN relaxations of a search, in our DFT code, 64 runs (156 to 157 atoms): 63 to 2,076 s each on 4 vCPUs (AMD EPYC, AMD EPYC 9755, Intel Xeon).", "relaxations with a learned potential, and not DFT, 2 runs (157 atoms): 7 to 8 s each on one shared H100.", "r²SCAN relaxation and single point, in our DFT code, 6 runs (156 to 157 atoms): 136 to 402 s each on 8 vCPUs (AMD EPYC, AMD EPYC 9755, Intel Xeon).", "single points in HSE06, DD-PBE0, HISS, with the search for lower states, in our DFT code, 4 runs (156 to 157 atoms): 34 to 37 s each on one H100.", "HSE06 relaxation and single point, in our DFT code, 4 runs (156 to 157 atoms): 21 to 22 s each on one H100.", "r²SCAN force constants by finite differences, in our DFT code, 3 runs (157 atoms): 350 to 642 s each on 8 vCPUs (AMD EPYC 9755, Intel Xeon).", "the molecule H₂ in each method, in our DFT code (2 atoms): 61 s on one H200.", "single point with r²SCAN, then GW, in our DFT code (156 atoms): 41 s on one H100.", "single point with r²SCAN, then the RPA, in our DFT code, 2 runs (157 atoms): 82 to 85 s each on one H100.", "single points in r²SCAN, HSE06, DD-PBE0, HISS, with the search for lower states, in our DFT code (156 atoms): 114 s on one H100.", "single points in HSE06, with the search for lower states, in our DFT code (156 atoms): 35 s on one H100."]}